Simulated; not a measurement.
{"formula": "AgSBr3", "space_group": "P-1", "property": "band gap", "method": {"name": "HSE06, without phonons or spin–orbit coupling", "program": "dft", "known_error": "In our tests HSE06 left no gap in two magnets that are measured to have one of about 1 eV or more."}, "notes": ["The calculation keeps the crystal's symmetry, so it could miss a gap that needs orbitals or charges to order, or atoms to pair.", "The remaining notes are on the crystal's structure and ground state.", "Without a U, r²SCAN+rVV10 can turn an insulating oxide or halide with moments into a metal.", "r²SCAN+rVV10 can give a metal moments that are too large, or that the real one lacks, and can choose the wrong order."], "caution": "The crystal's structure or ground state is in some doubt; see the notes after the results.", "structure": {"cell": {"a": 3.998, "b": 5.438, "c": 12.707, "alpha": 93.06, "beta": 92.5, "gamma": 93.59}, "sites": [["Ag", "2i", 0.2017, 0.2413, 0.4105], ["S", "2i", 0.1142, 0.4419, 0.0652], ["Br", "2i", 0.1852, 0.7439, 0.4267], ["Br", "2i", 0.3153, 0.8063, 0.1415], ["Br", "2i", 0.3904, 0.7618, 0.7425]], "relaxed_in": "r²SCAN+rVV10", "starting_structure": "a calculated one from the Alexandria database"}, "values": {"band_gap_eV": 0.0, "sizes_of_the_largest_moments_within_atomic_spheres_μB": {"S": 0.2}}, "ground_state": {"method": "r²SCAN+rVV10", "program": "dft", "energy_above_hull_meV_per_atom": 48, "band_gap_eV": 0.0, "magnetic_order": "ferromagnetic", "kind_of_order_is_decided_in_this_method": false}, "notes_on_the_results": {"notes": ["It isn't counted as a half-metal in HSE06: the minority spin has a gap of 0.36 eV, but the Fermi level lies at or beyond its lower edge.", "The remaining notes are on the crystal's structure and ground state.", "The magnetic order is undecided, since the lowest states are too close to rank with confidence."]}, "run_times": {"this_property": ["HSE06 single point with band energies (10 atoms, 60 k-points, bands at 11 k-points, spin-polarised): 85 s on 16 vCPUs (Intel Xeon).", "PBEsol+U single point (10 atoms, 12 k-points, spin-polarised): 7 s on 4 vCPUs (Intel Xeon).", "HSE06 single point (10 atoms, 60 k-points, spin-polarised): 1.9 min on 16 vCPUs (Intel Xeon).", "Together these used 54 vCPU-minutes."]}}